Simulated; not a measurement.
{"formula": "Ti3SnO7", "space_group": "P2_1/m", "property": "shifts of the vibrations at Γ with pressure", "method": {"name": "harmonic modes at Γ, from force constants by perturbation theory in r²SCAN, in cells with 2% less and more volume, with the shape and atoms relaxed", "program": "The DFT code, with our own scripts for the modes and their slopes", "known_error": "In our tests on 14 insulators without moments, half of 62 measured slopes, all under 10 cm⁻¹ per GPa, were met within 0.4, and nine in ten within 1.1."}, "notes": ["A Grüneisen parameter is −d ln ν/d ln V, and a slope is that times the frequency over the bulk modulus, both at zero pressure and 0 K.", "A line whose frequency is imaginary or zero is given no shift.", "In our tests, two codes' Grüneisen parameters differed by up to 0.15 for lines above 170 cm⁻¹, and mostly by up to 0.4 for those from 90 to 150, and none under 90 was compared. For a line near 90 cm⁻¹ that pressure softens fast, they were −5.9 and −4.4.", "Polar modes are taken at their transverse frequencies.", "The cell's angles change too, so the axes' changes needn't add up to the volume's.", "A negative frequency is an imaginary one.", "The values leave out spin–orbit coupling.", "The remaining notes are on the crystal's structure and ground state.", "The gap in r²SCAN is typically 20 to 30% too narrow, by our tests."], "caution": "Some of these results are doubtful; see the notes after them.", "values": {"highest_mode_slope_cm-1_per_GPa": null, "highest_mode_gruneisen_parameter": null, "least_gruneisen_parameter_of_modes_from_50_cm-1": null, "modes": [{"frequency_cm-1": -79, "symmetry": "Au", "allowed_in": "infrared", "gruneisen_parameter": null, "slope_cm-1_per_GPa": null, "kinetic_energy_and_motion": "Sn 59%, O 34%"}, {"frequency_cm-1": -62, "symmetry": "Bg", "allowed_in": "Raman", "gruneisen_parameter": null, "slope_cm-1_per_GPa": null, "kinetic_energy_and_motion": "Sn 89%"}, {"frequency_cm-1": 57, "symmetry": "Ag", "allowed_in": "Raman", "gruneisen_parameter": null, "slope_cm-1_per_GPa": null, "kinetic_energy_and_motion": "Sn 94%"}, {"frequency_cm-1": 70, "symmetry": "Bu", "allowed_in": "infrared", "gruneisen_parameter": null, "slope_cm-1_per_GPa": null, "kinetic_energy_and_motion": "Sn 61%, O 22%, Ti 17%"}, {"frequency_cm-1": 97, "symmetry": "Au", "allowed_in": "infrared", "gruneisen_parameter": null, "slope_cm-1_per_GPa": null, "kinetic_energy_and_motion": "Ti 71%, O 27%"}, {"frequency_cm-1": 99, "symmetry": "Bu", "allowed_in": "infrared", "gruneisen_parameter": null, "slope_cm-1_per_GPa": null, "kinetic_energy_and_motion": "Sn 50%, Ti 34%, O 16%"}, {"frequency_cm-1": 124, "symmetry": "Bg", "allowed_in": "Raman", "gruneisen_parameter": null, "slope_cm-1_per_GPa": null, "kinetic_energy_and_motion": "Ti 85%"}, {"frequency_cm-1": 130, "symmetry": "Ag", "allowed_in": "Raman", "gruneisen_parameter": null, "slope_cm-1_per_GPa": null, "kinetic_energy_and_motion": "Ti 68%, O 21%"}, {"frequency_cm-1": 142, "symmetry": "Au", "allowed_in": "infrared", "gruneisen_parameter": null, "slope_cm-1_per_GPa": null, "kinetic_energy_and_motion": "Ti 51%, O 44%"}, {"frequency_cm-1": 147, "symmetry": "Bg", "allowed_in": "Raman", "gruneisen_parameter": null, "slope_cm-1_per_GPa": null, "kinetic_energy_and_motion": "Ti 95%"}, {"frequency_cm-1": 148, "symmetry": "Ag", "allowed_in": "Raman", "gruneisen_parameter": null, "slope_cm-1_per_GPa": null, "kinetic_energy_and_motion": "Sn 68%, Ti 24%"}, {"frequency_cm-1": 149, "symmetry": "Bu", "allowed_in": "infrared", "gruneisen_parameter": null, "slope_cm-1_per_GPa": null, "kinetic_energy_and_motion": "O 62%, Ti 29%"}, {"frequency_cm-1": 176, "symmetry": "Au", "allowed_in": "infrared", "gruneisen_parameter": null, "slope_cm-1_per_GPa": null, "kinetic_energy_and_motion": "Ti 79%, O 19%"}, {"frequency_cm-1": 180, "symmetry": "Ag", "allowed_in": "Raman", "gruneisen_parameter": null, "slope_cm-1_per_GPa": null, "kinetic_energy_and_motion": "O 78%, Ti 21%"}, {"frequency_cm-1": 191, "symmetry": "Bg", "allowed_in": "Raman", "gruneisen_parameter": null, "slope_cm-1_per_GPa": null, "kinetic_energy_and_motion": "Ti 76%, O 24%"}, {"frequency_cm-1": 195, "symmetry": "Ag", "allowed_in": "Raman", "gruneisen_parameter": null, "slope_cm-1_per_GPa": null, "kinetic_energy_and_motion": "Ti 68%, O 23%"}, {"frequency_cm-1": 211, "symmetry": "Bu", "allowed_in": "infrared", "gruneisen_parameter": null, "slope_cm-1_per_GPa": null, "kinetic_energy_and_motion": "O 53%, Ti 47%"}, {"frequency_cm-1": 212, "symmetry": "Ag", "allowed_in": "Raman", "gruneisen_parameter": null, "slope_cm-1_per_GPa": null, "kinetic_energy_and_motion": "O 74%, Ti 26%"}, {"frequency_cm-1": 212, "symmetry": "Bg", "allowed_in": "Raman", "gruneisen_parameter": null, "slope_cm-1_per_GPa": null, "kinetic_energy_and_motion": "O 81%"}, {"frequency_cm-1": 235, "symmetry": "Bu", "allowed_in": "infrared", "gruneisen_parameter": null, "slope_cm-1_per_GPa": null, "kinetic_energy_and_motion": "O 66%, Ti 34%; stretches Ti–O"}, {"frequency_cm-1": 243, "symmetry": "Bg", "allowed_in": "Raman", "gruneisen_parameter": null, "slope_cm-1_per_GPa": null, "kinetic_energy_and_motion": "O 81%, Ti 19%"}, {"frequency_cm-1": 252, "symmetry": "Au", "allowed_in": "infrared", "gruneisen_parameter": null, "slope_cm-1_per_GPa": null, "kinetic_energy_and_motion": "O 69%, Ti 31%"}, {"frequency_cm-1": 254, "symmetry": "Ag", "allowed_in": "Raman", "gruneisen_parameter": null, "slope_cm-1_per_GPa": null, "kinetic_energy_and_motion": "Ti 66%, O 30%"}, {"frequency_cm-1": 263, "symmetry": "Bu", "allowed_in": "infrared", "gruneisen_parameter": null, "slope_cm-1_per_GPa": null, "kinetic_energy_and_motion": "Ti 52%, O 46%"}, {"frequency_cm-1": 264, "symmetry": "Au", "allowed_in": "infrared", "gruneisen_parameter": null, "slope_cm-1_per_GPa": null, "kinetic_energy_and_motion": "O 95%"}, {"frequency_cm-1": 277, "symmetry": "Bg", "allowed_in": "Raman", "gruneisen_parameter": null, "slope_cm-1_per_GPa": null, "kinetic_energy_and_motion": "O 96%"}, {"frequency_cm-1": 289, "symmetry": "Ag", "allowed_in": "Raman", "gruneisen_parameter": null, "slope_cm-1_per_GPa": null, "kinetic_energy_and_motion": "O 76%, Ti 22%"}, {"frequency_cm-1": 289, "symmetry": "Bu", "allowed_in": "infrared", "gruneisen_parameter": null, "slope_cm-1_per_GPa": null, "kinetic_energy_and_motion": "O 71%, Ti 29%; stretches Ti–O"}, {"frequency_cm-1": 296, "symmetry": "Bu", "allowed_in": "infrared", "gruneisen_parameter": null, "slope_cm-1_per_GPa": null, "kinetic_energy_and_motion": "O 70%, Ti 29%"}, {"frequency_cm-1": 301, "symmetry": "Au", "allowed_in": "infrared", "gruneisen_parameter": null, "slope_cm-1_per_GPa": null, "kinetic_energy_and_motion": "O 96%"}, {"frequency_cm-1": 307, "symmetry": "Bu", "allowed_in": "infrared", "gruneisen_parameter": null, "slope_cm-1_per_GPa": null, "kinetic_energy_and_motion": "O 78%, Ti 21%"}, {"frequency_cm-1": 311, "symmetry": "Bg", "allowed_in": "Raman", "gruneisen_parameter": null, "slope_cm-1_per_GPa": null, "kinetic_energy_and_motion": "O 99%"}, {"frequency_cm-1": 313, "symmetry": "Ag", "allowed_in": "Raman", "gruneisen_parameter": null, "slope_cm-1_per_GPa": null, "kinetic_energy_and_motion": "O 82%"}, {"frequency_cm-1": 324, "symmetry": "Ag", "allowed_in": "Raman", "gruneisen_parameter": null, "slope_cm-1_per_GPa": null, "kinetic_energy_and_motion": "O 71%, Ti 26%"}, {"frequency_cm-1": 337, "symmetry": "Ag", "allowed_in": "Raman", "gruneisen_parameter": null, "slope_cm-1_per_GPa": null, "kinetic_energy_and_motion": "O 76%, Ti 23%"}, {"frequency_cm-1": 341, "symmetry": "Bu", "allowed_in": "infrared", "gruneisen_parameter": null, "slope_cm-1_per_GPa": null, "kinetic_energy_and_motion": "O 58%, Ti 37%"}, {"frequency_cm-1": 363, "symmetry": "Ag", "allowed_in": "Raman", "gruneisen_parameter": null, "slope_cm-1_per_GPa": null, "kinetic_energy_and_motion": "O 68%, Ti 32%"}, {"frequency_cm-1": 382, "symmetry": "Bu", "allowed_in": "infrared", "gruneisen_parameter": null, "slope_cm-1_per_GPa": null, "kinetic_energy_and_motion": "O 87%"}, {"frequency_cm-1": 385, "symmetry": "Bu", "allowed_in": "infrared", "gruneisen_parameter": null, "slope_cm-1_per_GPa": null, "kinetic_energy_and_motion": "O 75%, Ti 23%; stretches Ti–O"}, {"frequency_cm-1": 392, "symmetry": "Ag", "allowed_in": "Raman", "gruneisen_parameter": null, "slope_cm-1_per_GPa": null, "kinetic_energy_and_motion": "Ti 62%, O 36%; stretches Ti–O"}, {"frequency_cm-1": 403, "symmetry": "Au", "allowed_in": "infrared", "gruneisen_parameter": null, "slope_cm-1_per_GPa": null, "kinetic_energy_and_motion": "O 91%; stretches Ti–O"}, {"frequency_cm-1": 415, "symmetry": "Bu", "allowed_in": "infrared", "gruneisen_parameter": null, "slope_cm-1_per_GPa": null, "kinetic_energy_and_motion": "Ti 67%, O 32%; stretches Ti–O"}, {"frequency_cm-1": 417, "symmetry": "Ag", "allowed_in": "Raman", "gruneisen_parameter": null, "slope_cm-1_per_GPa": null, "kinetic_energy_and_motion": "O 64%, Ti 34%; stretches Ti–O"}, {"frequency_cm-1": 419, "symmetry": "Au", "allowed_in": "infrared", "gruneisen_parameter": null, "slope_cm-1_per_GPa": null, "kinetic_energy_and_motion": "O 97%; stretches Ti–O"}, {"frequency_cm-1": 438, "symmetry": "Bg", "allowed_in": "Raman", "gruneisen_parameter": null, "slope_cm-1_per_GPa": null, "kinetic_energy_and_motion": "O 94%; stretches Ti–O"}, {"frequency_cm-1": 442, "symmetry": "Ag", "allowed_in": "Raman", "gruneisen_parameter": null, "slope_cm-1_per_GPa": null, "kinetic_energy_and_motion": "O 93%; stretches Ti–O"}, {"frequency_cm-1": 448, "symmetry": "Ag", "allowed_in": "Raman", "gruneisen_parameter": null, "slope_cm-1_per_GPa": null, "kinetic_energy_and_motion": "O 99%; stretches Ti–O"}, {"frequency_cm-1": 459, "symmetry": "Bu", "allowed_in": "infrared", "gruneisen_parameter": null, "slope_cm-1_per_GPa": null, "kinetic_energy_and_motion": "O 88%; stretches Ti–O"}, {"frequency_cm-1": 474, "symmetry": "Ag", "allowed_in": "Raman", "gruneisen_parameter": null, "slope_cm-1_per_GPa": null, "kinetic_energy_and_motion": "O 86%"}, {"frequency_cm-1": 484, "symmetry": "Bu", "allowed_in": "infrared", "gruneisen_parameter": null, "slope_cm-1_per_GPa": null, "kinetic_energy_and_motion": "O 92%"}, {"frequency_cm-1": 495, "symmetry": "Bu", "allowed_in": "infrared", "gruneisen_parameter": null, "slope_cm-1_per_GPa": null, "kinetic_energy_and_motion": "O 86%"}, {"frequency_cm-1": 512, "symmetry": "Ag", "allowed_in": "Raman", "gruneisen_parameter": null, "slope_cm-1_per_GPa": null, "kinetic_energy_and_motion": "O 70%, Ti 30%"}, {"frequency_cm-1": 546, "symmetry": "Ag", "allowed_in": "Raman", "gruneisen_parameter": null, "slope_cm-1_per_GPa": null, "kinetic_energy_and_motion": "O 88%; stretches Ti–O"}, {"frequency_cm-1": 572, "symmetry": "Au", "allowed_in": "infrared", "gruneisen_parameter": null, "slope_cm-1_per_GPa": null, "kinetic_energy_and_motion": "O 99%; stretches Ti–O"}, {"frequency_cm-1": 597, "symmetry": "Bg", "allowed_in": "Raman", "gruneisen_parameter": null, "slope_cm-1_per_GPa": null, "kinetic_energy_and_motion": "O 100%; stretches Ti–O"}, {"frequency_cm-1": 604, "symmetry": "Bu", "allowed_in": "infrared", "gruneisen_parameter": null, "slope_cm-1_per_GPa": null, "kinetic_energy_and_motion": "O 82%, Ti 17%; stretches Ti–O"}, {"frequency_cm-1": 624, "symmetry": "Bu", "allowed_in": "infrared", "gruneisen_parameter": null, "slope_cm-1_per_GPa": null, "kinetic_energy_and_motion": "O 74%, Ti 25%; stretches Ti–O"}, {"frequency_cm-1": 630, "symmetry": "Ag", "allowed_in": "Raman", "gruneisen_parameter": null, "slope_cm-1_per_GPa": null, "kinetic_energy_and_motion": "O 87%; stretches Ti–O"}, {"frequency_cm-1": 631, "symmetry": "Bg", "allowed_in": "Raman", "gruneisen_parameter": null, "slope_cm-1_per_GPa": null, "kinetic_energy_and_motion": "O 99%; stretches Ti–O"}, {"frequency_cm-1": 673, "symmetry": "Bu", "allowed_in": "infrared", "gruneisen_parameter": null, "slope_cm-1_per_GPa": null, "kinetic_energy_and_motion": "O 88%; stretches Ti–O"}, {"frequency_cm-1": 755, "symmetry": "Ag", "allowed_in": "Raman", "gruneisen_parameter": null, "slope_cm-1_per_GPa": null, "kinetic_energy_and_motion": "O 82%, Ti 18%; stretches Ti–O"}, {"frequency_cm-1": 832, "symmetry": "Ag", "allowed_in": "Raman", "gruneisen_parameter": null, "slope_cm-1_per_GPa": null, "kinetic_energy_and_motion": "O 87%; stretches Ti–O"}, {"frequency_cm-1": 839, "symmetry": "Bu", "allowed_in": "infrared", "gruneisen_parameter": null, "slope_cm-1_per_GPa": null, "kinetic_energy_and_motion": "O 92%; stretches Ti–O"}], "bulk_modulus_GPa": 155, "percent_change_of_axes_for_1_percent_of_volume": {"a": 0.4, "b": 0.18, "c": 0.43}}, "structure": {"cell": {"a": 6.561, "b": 3.779, "c": 10.748, "beta": 97.94}, "sites": [["Ti", "2e", 0.0485, 0.25, 0.3951], ["Ti", "2e", 0.1942, 0.25, 0.0649], ["Ti", "2e", 0.7497, 0.25, 0.156], ["Sn", "2e", 0.5007, 0.25, 0.6385], ["O", "2e", 0.0688, 0.25, 0.2169], ["O", "2e", 0.2397, 0.25, 0.8818], ["O", "2e", 0.3422, 0.25, 0.4505], ["O", "2e", 0.458, 0.25, 0.1235], ["O", "2e", 0.7484, 0.25, 0.3271], ["O", "2e", 0.8567, 0.25, 0.9806], ["O", "2e", 0.9684, 0.25, 0.5727]], "relaxed_in": "r²SCAN", "starting_structure": "a guess, made by putting other elements into another crystal's structure, and relaxing or resizing it with learned potentials"}, "ground_state": {"method": "r²SCAN", "program": "dft", "energy_above_hull_meV_per_atom": 36, "magnetic_order": "none"}, "notes_on_the_results": {"notes": ["An imaginary frequency means that in r²SCAN the crystal would distort along that vibration. Moving the atoms along the vibration at 79i cm⁻¹ would lower the space group to P2_1.", "No shift counts as a value, since the structure is unstable as calculated.", "Its harmonic spectrum, by frozen waves, has a mode of 79i cm⁻¹ at Γ, so the crystal may distort at 0 K, and all of this is for the undistorted structure."]}, "run_times": {"this_property": ["r²SCAN relaxation in a fixed cell, 7 runs (22 atoms, 150 k-points): from 16 s (2 steps) to 42 s (8 steps) on 16 vCPUs (AMD EPYC), summing to 3.4 min.", "r²SCAN DFPT Γ-point phonons with their ground state, 3 runs (22 atoms, 60 k-points): 47 to 84 s each on 16 vCPUs, summing to 3.5 min.", "Together these used 1.8 vCPU-hours."]}}